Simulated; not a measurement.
{"formula": "Eu2Mo3O12", "space_group": "C2/c", "property": "Mössbauer parameters", "of": {"nucleus": "151Eu"}, "method": {"name": "r²SCAN", "program": "dft", "known_error": "In our tests its isomer shifts missed 26 measured ones by 1.3 mm/s on average, of a range of 14."}, "notes": ["The parameters are for atoms at rest. Velocities are for the γ ray of 21.54 keV. The coupling is eQVzz, for the ground level's tabulated quadrupole moment Q of +903 mb (Stone, IAEA, INDC(NDS)-0833, 2021).", "The isomer shift is against EuF₃, from the density at the nucleus by a straight line that is fitted to the measured shifts of 26 sites. It spreads the shifts of Eu(II) about half as widely again as they are measured. For Eu(III) it has held only in oxides and a fluoride. Beside Cl and Br, r²SCAN left that ion partly divalent, and its shift 4 mm/s too low. We haven't compared this nucleus's calculated couplings with measured ones.", "Spin–orbit coupling is left out, which can move the gradients at and beside Eu. In our tests it moved some heavy elements' by next to nothing, and Bi's in Bi₂Se₃ by over half.", "The gradients are those of the magnetic state, whose order, uneven filling of the orbitals or slight distortion can give a site a gradient or an asymmetry that the structure's symmetry forbids.", "The line was fitted to shifts from −13.6 to +0.8 mm/s, so one outside that range may be further off.", "The remaining notes are on the crystal's structure and ground state.", "r²SCAN puts Eu's filled 4f levels too high, which narrows the gap of a compound of divalent Eu or closes it, and its volume can be 5% too small. It also binds trivalent Eu too weakly, by about 0.6 eV for each Eu atom beyond its usual error, in our test against measurement.", "Beside the open 4f shell of trivalent Ce, Eu or Yb, the gap in r²SCAN usually opens at the 4f levels, and was 4 to 8 times too narrow in our tests on five oxides.", "r²SCAN can choose the wrong magnetic order, or give one to a crystal that really has none."], "caution": "The crystal's structure or ground state is in some doubt; see the notes after the results.", "structure": {"cell": {"a": 7.437, "b": 11.438, "c": 11.746, "beta": 108.61}, "sites": [["Eu", "8f", 0.1704, 0.1261, 0.0886], ["Mo", "4e", 0, 0.8762, 0.25], ["Mo", "8f", 0.1628, 0.3755, 0.5748], ["O", "8f", 0.0131, 0.0436, 0.8853], ["O", "8f", 0.0562, 0.291, 0.9545], ["O", "8f", 0.1243, 0.2032, 0.4013], ["O", "8f", 0.1471, 0.4741, 0.457], ["O", "8f", 0.2021, 0.45, 0.7119], ["O", "8f", 0.1993, 0.2136, 0.7807]], "relaxed_in": "r²SCAN", "starting_structure": "a measured one from the Crystallography Open Database"}, "values": {"sites": {"Eu": {"isomer_shift_mm_per_s": 1.3, "quadrupole_coupling_mm_per_s": null}}}, "ground_state": {"method": "r²SCAN", "program": "dft", "energy_above_hull_meV_per_atom": 0, "magnetic_order": "ferromagnetic", "kind_of_order_is_decided_in_this_method": false}, "notes_on_the_results": {"notes": ["At Eu the calculation gives a quadrupole coupling eQVzz of −9.19 mm/s, from Vzz = −7.31 at 33° to its shortest bond (to O) and η = 0.17, with Vzz in 10²¹ V/m².", "No quadrupole coupling is given as a value, since the f shell isn't half full, and this calculation can't be relied on for which of its orbitals are filled.", "No hyperfine field is given, since in our tests at Eu and Gd its contact part was 3 to 8 times the whole measured field.", "The remaining notes are on the crystal's structure and ground state.", "Its Eu has a moment of about 6 μB, which marks it as trivalent, or nearly so. The real trivalent ion has no moment in its ground state, since its orbital moment, which is left out here, cancels its spin. r²SCAN also puts its one empty majority-spin 4f level at or just above the Fermi level, which closes any real gap or makes it far too narrow.", "The magnetic order is undecided, since the lowest states are too close to rank with confidence."]}, "run_times": {"this_property": ["r²SCAN single point with electric field gradients (34 atoms, 96 k-points, spin-polarised): 3.8 min on 16 vCPUs (AMD EPYC)."]}}